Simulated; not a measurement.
{"series": "A molecule breaks one of a surface atom's bonds (the etchant: H₂O; the surface: amorphous SiO₂ with 4.1 OH per nm²; the site: 1; the bond: to *O (a back bond); the atom's end groups: (OH); the atom's bonds to the solid: 3)", "what_changes": "the proton's relay", "about": "These values are gathered from the members' own records, and the series may have further members that aren't given here. A pair of members is compared in the methods that have both. The methods disagree on it if two put it in opposite orders, each by more than any stated margin, and it's otherwise too close to tell if one is within that margin. Signs are counted likewise. A percentage is null where the mean size is within the margin. Agreement between methods doesn't show that they're right.", "quantities": [{"quantity": "the largest rise on the whole way from the reactants to the products, any desorption included, in eV", "methods_and_checks": ["Plane-wave PAW DFT on slabs in VASP 6.6.1, with no zero-point terms. A learned potential proposed the structures, r²SCAN+rVV10 converged them, and any other method is a single point on those. Where 17 saddles from the same search were set against experiments, mostly for small molecules on silicon and metals, r²SCAN+rVV10's energy from the gas was off by 0.38 eV on average (70% of their mean size), and too low in 16. Against seven measured activation energies of eliminations from silanes, halodisilanes and germanes in the gas, r²SCAN+rVV10 with zero-point terms was off by 0.18 eV on average (8%), and missed our mark on the changes between like reactions (0.28 eV off, or about 100% of their mean size). On those molecules ωB97M-V (7%) and CCSD(T) (5%) met our marks. The highest step of one atom's removal didn't predict the measured activation energies of eight whole etches of Si and SiO₂, and missed our mark. Three of those, all by halogens or their atoms, had a stage for which no path to a stable product was found, and the other five were off by 0.8 eV on average (about 80%). These checks, and any counts of repeated searches, are from calculations in our DFT code, another code. The quickest 26 of 28 steps that were searched afresh in both codes had the same sort of outcome, though in one a search found only a part of the path. Their r²SCAN+rVV10 barriers and other energies differed by a mean 0.018 eV (under 2%), and by at most 0.05 eV but for two reaction energies (0.13 and 0.28 eV), whose searches probably found different products. The other 2 weren't compared. RPBE has no dispersion term, so can put a state that dispersion binds, as it does a large adsorbed molecule, far too high. The methods' agreement is therefore also counted without it. A value “on a cluster” is a hybrid's on the slab, corrected to the named method on a cluster that is cut from it, and so isn't independent of that hybrid's."], "members": [{"member": "NH₃", "note": "Its own record lists a doubt. It includes the relay's own desorption. In r²SCAN+rVV10 its surface after the step lies 1.40 eV above the lowest product found, so a better way to the gas may need up to that much less.", "r²SCAN+rVV10": 1.69, "CCSD(T) on a cluster": 1.74, "HSE06-D3(BJ)": 1.79, "rev-vdW-DF2": 1.75, "RPBE": 1.65, "ωB97M-V on a cluster": 1.72}, {"member": "a group of the surface", "note": "Its own record lists a doubt.", "r²SCAN+rVV10": 1.48, "CCSD(T) on a cluster": 1.74, "HSE06-D3(BJ)": 1.61, "rev-vdW-DF2": 1.39, "RPBE": 1.74, "ωB97M-V on a cluster": 1.65}], "agreement": {"margin": 0.03, "all methods but CCSD(T) on a cluster and RPBE and ωB97M-V on a cluster": {"on_each_member's_sign": {"agree": 2, "disagree": 0}, "on_each_pair's_order": {"agree": 1, "disagree": 0}}, "all methods": {"on_each_member's_sign": {"agree": 2, "disagree": 0}, "on_each_pair's_order": {"agree": 0, "disagree": 1}}, "HSE06-D3(BJ) against r²SCAN+rVV10": {"on_each_member's_sign": {"agree": 2, "disagree": 0}, "on_each_pair's_order": {"agree": 1, "disagree": 0}, "mean_difference": 0.115, "mean_absolute_difference_as_percent_of_the_mean_size": 7.3, "mean_absolute_difference_in_changes_between_members_as_percent_of_their_mean_size": 14.3}, "rev-vdW-DF2 against r²SCAN+rVV10": {"on_each_member's_sign": {"agree": 2, "disagree": 0}, "on_each_pair's_order": {"agree": 1, "disagree": 0}, "mean_difference": -0.015, "mean_absolute_difference_as_percent_of_the_mean_size": 4.7, "mean_absolute_difference_in_changes_between_members_as_percent_of_their_mean_size": 71.4}, "CCSD(T) on a cluster against r²SCAN+rVV10": {"on_each_member's_sign": {"agree": 2, "disagree": 0}, "on_each_pair's_order": {"agree": 0, "disagree": 0, "too_close_to_tell": 1}, "mean_difference": 0.155, "mean_absolute_difference_as_percent_of_the_mean_size": 9.8, "mean_absolute_difference_in_changes_between_members_as_percent_of_their_mean_size": 100.0}, "RPBE against r²SCAN+rVV10": {"on_each_member's_sign": {"agree": 2, "disagree": 0}, "on_each_pair's_order": {"agree": 0, "disagree": 1}, "mean_difference": 0.11, "mean_absolute_difference_as_percent_of_the_mean_size": 9.5, "mean_absolute_difference_in_changes_between_members_as_percent_of_their_mean_size": 142.9}, "ωB97M-V on a cluster against r²SCAN+rVV10": {"on_each_member's_sign": {"agree": 2, "disagree": 0}, "on_each_pair's_order": {"agree": 1, "disagree": 0}, "mean_difference": 0.1, "mean_absolute_difference_as_percent_of_the_mean_size": 6.3, "mean_absolute_difference_in_changes_between_members_as_percent_of_their_mean_size": 66.7}}}, {"quantity": "the adsorption energy, in eV", "methods_and_checks": ["Plane-wave PAW DFT on slabs in VASP 6.6.1, with no zero-point terms. A learned potential proposed the structures, r²SCAN+rVV10 converged them, and any other method is a single point on those. Where 17 saddles from the same search were set against experiments, mostly for small molecules on silicon and metals, r²SCAN+rVV10's energy from the gas was off by 0.38 eV on average (70% of their mean size), and too low in 16. Against seven measured activation energies of eliminations from silanes, halodisilanes and germanes in the gas, r²SCAN+rVV10 with zero-point terms was off by 0.18 eV on average (8%), and missed our mark on the changes between like reactions (0.28 eV off, or about 100% of their mean size). On those molecules ωB97M-V (7%) and CCSD(T) (5%) met our marks. The highest step of one atom's removal didn't predict the measured activation energies of eight whole etches of Si and SiO₂, and missed our mark. Three of those, all by halogens or their atoms, had a stage for which no path to a stable product was found, and the other five were off by 0.8 eV on average (about 80%). These checks, and any counts of repeated searches, are from calculations in our DFT code, another code. The quickest 26 of 28 steps that were searched afresh in both codes had the same sort of outcome, though in one a search found only a part of the path. Their r²SCAN+rVV10 barriers and other energies differed by a mean 0.018 eV (under 2%), and by at most 0.05 eV but for two reaction energies (0.13 and 0.28 eV), whose searches probably found different products. The other 2 weren't compared. RPBE has no dispersion term, so can put a state that dispersion binds, as it does a large adsorbed molecule, far too high. The methods' agreement is therefore also counted without it. A value “on a cluster” is a hybrid's on the slab, corrected to the named method on a cluster that is cut from it, and so isn't independent of that hybrid's."], "members": [{"member": "NH₃", "note": "Its own record lists a doubt.", "r²SCAN+rVV10": -1.59, "CCSD(T) on a cluster": -1.48, "HSE06-D3(BJ)": -1.57, "rev-vdW-DF2": -1.57, "RPBE": -0.97, "ωB97M-V on a cluster": -1.5}, {"member": "a group of the surface", "note": "Its own record lists a doubt.", "r²SCAN+rVV10": -0.71, "CCSD(T) on a cluster": -0.63, "HSE06-D3(BJ)": -0.66, "rev-vdW-DF2": -0.66, "RPBE": -0.35, "ωB97M-V on a cluster": -0.64}], "agreement": {"margin": 0.03, "all methods but CCSD(T) on a cluster and RPBE and ωB97M-V on a cluster": {"on_each_member's_sign": {"agree": 2, "disagree": 0}, "on_each_pair's_order": {"agree": 1, "disagree": 0}}, "all methods": {"on_each_member's_sign": {"agree": 2, "disagree": 0}, "on_each_pair's_order": {"agree": 1, "disagree": 0}}, "HSE06-D3(BJ) against r²SCAN+rVV10": {"on_each_member's_sign": {"agree": 2, "disagree": 0}, "on_each_pair's_order": {"agree": 1, "disagree": 0}, "mean_difference": 0.035, "mean_absolute_difference_as_percent_of_the_mean_size": 3.0, "mean_absolute_difference_in_changes_between_members_as_percent_of_their_mean_size": 3.4}, "rev-vdW-DF2 against r²SCAN+rVV10": {"on_each_member's_sign": {"agree": 2, "disagree": 0}, "on_each_pair's_order": {"agree": 1, "disagree": 0}, "mean_difference": 0.035, "mean_absolute_difference_as_percent_of_the_mean_size": 3.0, "mean_absolute_difference_in_changes_between_members_as_percent_of_their_mean_size": 3.4}, "CCSD(T) on a cluster against r²SCAN+rVV10": {"on_each_member's_sign": {"agree": 2, "disagree": 0}, "on_each_pair's_order": {"agree": 1, "disagree": 0}, "mean_difference": 0.095, "mean_absolute_difference_as_percent_of_the_mean_size": 8.3, "mean_absolute_difference_in_changes_between_members_as_percent_of_their_mean_size": 3.4}, "RPBE against r²SCAN+rVV10": {"on_each_member's_sign": {"agree": 2, "disagree": 0}, "on_each_pair's_order": {"agree": 1, "disagree": 0}, "mean_difference": 0.49, "mean_absolute_difference_as_percent_of_the_mean_size": 42.6, "mean_absolute_difference_in_changes_between_members_as_percent_of_their_mean_size": 29.5}, "ωB97M-V on a cluster against r²SCAN+rVV10": {"on_each_member's_sign": {"agree": 2, "disagree": 0}, "on_each_pair's_order": {"agree": 1, "disagree": 0}, "mean_difference": 0.08, "mean_absolute_difference_as_percent_of_the_mean_size": 7.0, "mean_absolute_difference_in_changes_between_members_as_percent_of_their_mean_size": 2.3}}}, {"quantity": "the reaction energy, in eV", "methods_and_checks": ["Plane-wave PAW DFT on slabs in VASP 6.6.1, with no zero-point terms. A learned potential proposed the structures, r²SCAN+rVV10 converged them, and any other method is a single point on those. Where 17 saddles from the same search were set against experiments, mostly for small molecules on silicon and metals, r²SCAN+rVV10's energy from the gas was off by 0.38 eV on average (70% of their mean size), and too low in 16. Against seven measured activation energies of eliminations from silanes, halodisilanes and germanes in the gas, r²SCAN+rVV10 with zero-point terms was off by 0.18 eV on average (8%), and missed our mark on the changes between like reactions (0.28 eV off, or about 100% of their mean size). On those molecules ωB97M-V (7%) and CCSD(T) (5%) met our marks. The highest step of one atom's removal didn't predict the measured activation energies of eight whole etches of Si and SiO₂, and missed our mark. Three of those, all by halogens or their atoms, had a stage for which no path to a stable product was found, and the other five were off by 0.8 eV on average (about 80%). These checks, and any counts of repeated searches, are from calculations in our DFT code, another code. The quickest 26 of 28 steps that were searched afresh in both codes had the same sort of outcome, though in one a search found only a part of the path. Their r²SCAN+rVV10 barriers and other energies differed by a mean 0.018 eV (under 2%), and by at most 0.05 eV but for two reaction energies (0.13 and 0.28 eV), whose searches probably found different products. The other 2 weren't compared. RPBE has no dispersion term, so can put a state that dispersion binds, as it does a large adsorbed molecule, far too high. The methods' agreement is therefore also counted without it. A value “on a cluster” is a hybrid's on the slab, corrected to the named method on a cluster that is cut from it, and so isn't independent of that hybrid's. A relay comes back unchanged, so it can't change this energy. Any differences here only show which forms of the surface and the product each case's search found."], "members": [{"member": "NH₃", "note": "Its own record lists a doubt. It's to the lowest product found, which is at another bond or site than the path. The path's own is +0.11 eV in r²SCAN+rVV10.", "r²SCAN+rVV10": -1.29, "HSE06-D3(BJ)": -1.27, "rev-vdW-DF2": -1.22, "RPBE": -1.04}, {"member": "a group of the surface", "note": "Its own record lists a doubt. It's to the lowest product found, which is at another bond or site than the path. The path's own is -0.80 eV in r²SCAN+rVV10.", "r²SCAN+rVV10": -1.29, "HSE06-D3(BJ)": -1.27, "rev-vdW-DF2": -1.23, "RPBE": -1.04}], "agreement": {"margin": 0.03, "all methods but RPBE": {"on_each_member's_sign": {"agree": 2, "disagree": 0}, "on_each_pair's_order": {"agree": 0, "disagree": 0, "too_close_to_tell": 1}}, "all methods": {"on_each_member's_sign": {"agree": 2, "disagree": 0}, "on_each_pair's_order": {"agree": 0, "disagree": 0, "too_close_to_tell": 1}}, "HSE06-D3(BJ) against r²SCAN+rVV10": {"on_each_member's_sign": {"agree": 2, "disagree": 0}, "on_each_pair's_order": {"agree": 0, "disagree": 0, "too_close_to_tell": 1}, "mean_difference": 0.02, "mean_absolute_difference_as_percent_of_the_mean_size": 1.6, "mean_absolute_difference_in_changes_between_members_as_percent_of_their_mean_size": null}, "rev-vdW-DF2 against r²SCAN+rVV10": {"on_each_member's_sign": {"agree": 2, "disagree": 0}, "on_each_pair's_order": {"agree": 0, "disagree": 0, "too_close_to_tell": 1}, "mean_difference": 0.065, "mean_absolute_difference_as_percent_of_the_mean_size": 5.0, "mean_absolute_difference_in_changes_between_members_as_percent_of_their_mean_size": null}, "RPBE against r²SCAN+rVV10": {"on_each_member's_sign": {"agree": 2, "disagree": 0}, "on_each_pair's_order": {"agree": 0, "disagree": 0, "too_close_to_tell": 1}, "mean_difference": 0.25, "mean_absolute_difference_as_percent_of_the_mean_size": 19.4, "mean_absolute_difference_in_changes_between_members_as_percent_of_their_mean_size": null}}}]}